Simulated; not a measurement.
{"formula": "IrSb3", "space_group": "Im-3", "property": "the gap and the moments in a hybrid functional", "method": {"name": "a hybrid functional, starting from the crystal as relaxed in r²SCAN", "program": "dft", "settings": {"hybrid": "PBE0"}, "run_in": "PBE0", "as_run": ["The DFT code calculated the crystal as relaxed in r²SCAN, with no atom moved, in PBE0, which has 25% exact exchange at every range, with the rest of exchange and correlation from PBE."], "in_general": "Bands and any moments are made self-consistent in the hybrid from the ground state's magnetic order, with atoms held and without spin–orbit coupling. The less a crystal screens, the more exact exchange it needs. In our tests against 125 nonmagnetic solids' measured gaps, HSE06 was mostly nearer where PBE0 gave under 5 eV, which averaged 0.5 too wide. PBE0 was nearer above. Beyond 6.5 eV both fell short. The DFT code gives the levels and the moments, and our own scripts find the band edges among them."}, "notes": ["The DFT code calculated the crystal as relaxed in r²SCAN, with no atom moved, in PBE0, which has 25% exact exchange at every range, with the rest of exchange and correlation from PBE."], "structure": {"cell": {"a": 9.327}, "sites": [["Ir", "8c", 0.25, 0.25, 0.25], ["Sb", "24g", 0, 0.1534, 0.3397]], "relaxed_in": "r²SCAN", "starting_structure": "a measured one from the Crystallography Open Database"}, "values": {"band_gap_by_PBE0_in_eV": 1.25}, "notes_on_the_results": {"notes": ["Band gap (PBE0): 1.25 eV, direct, at Γ. r²SCAN's own gap is 0.36 eV, and direct."]}, "run_times": {"this_calculation": ["PBE0 single point (16 atoms, 32 k-points): 27 s on 16 vCPUs (AMD EPYC).", "PBE0 single point with band energies (16 atoms, 32 k-points, bands at 1 k-point): 59 s on 16 vCPUs (AMD EPYC).", "Together these used 23 vCPU-minutes."]}}